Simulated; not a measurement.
{"formula": "SrPdIn", "space_group": "Pnma", "property": "vacancy", "of": {"defect": "In vacancy", "charge": 0}, "method": {"name": "r²SCAN supercell, relaxed in a fixed cell", "program": "dft", "known_error": "In 25 pure metals the vacancy's energy was 0.3 eV from the measured one on average and up to 1.1 eV off; no alloy or metallic compound was checked, and of magnetic compounds only two oxides, whose O vacancies were 0.3 and 0.9 eV too high."}, "notes": ["It is in a supercell of 48 atoms that repeats every 11.5 Å.", "In the compound the chemical potential of In is at most its element's, and wherever it is lower, the vacancy costs less by as much."], "structure": {"cell": {"a": 7.65, "b": 4.538, "c": 8.61}, "sites": [["Sr", "4c", 0.0334, 0.25, 0.179], ["Pd", "4c", 0.2782, 0.25, 0.877], ["In", "4c", 0.144, 0.25, 0.5626]], "relaxed_in": "r²SCAN", "starting_structure": "a calculated one from the Materials Project"}, "values": {"formation_energy_with_its_atom_put_in_its_element_eV": 1.72, "the_same_with_no_atom_moved_eV": 2.04, "element_as": "tetragonal In (space group I4/mmm)", "change_of_net_moment_muB": 0.0}, "ground_state": {"method": "r²SCAN", "program": "dft", "energy_above_hull_meV_per_atom": 0, "magnetic_order": "none"}, "notes_on_the_results": {"notes": ["Relaxing moves the nearest atoms: 4 Pd by 0.06 to 0.38 Å outwards; 2 In by 0.01 Å outwards.", "A learned potential (PET-OMat) gave DFT its first guess, and found no other low minimum by pushing the atoms around this vacancy. From the undistorted crystal, DFT reached the same energy."]}, "run_times": {"this_property": ["The learned potential PET-OMat, relaxations of a supercell with a vacancy (47 atoms, 1 defect position): 25 s on 16 vCPUs (AMD EPYC).", "r²SCAN relaxation in a fixed cell, 3 runs (16 k-points): from 39 s (48 atoms, 4 steps) to 43 s (47 atoms, 5 steps) on 16 vCPUs (AMD EPYC), summing to 2.0 min.", "r²SCAN single point, 7 runs: from 15 s (12 atoms, 500 k-points) to 2.9 min (47 atoms, 5×5×5 k-mesh) on 16 vCPUs, summing to 7.7 min.", "r²SCAN single point (12 atoms, 64 k-points): 14 s on 4 vCPUs (AMD EPYC).", "Together these used 2.7 vCPU-hours.", "Its runs, timed or not, include those on the perfect crystal, but not any shared ones behind its element's energy."]}}